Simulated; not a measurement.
{"material": "amorphous Ba₀.₉Hf₀.₁O₁.₁ on InAlAs₂", "family": "amorphous insulators on silicon, germanium and other cubic channels", "design": {"channel": "InAlAs2", "host": "Ba", "guest": "Hf", "share": 0.1, "nitrogen": 0}, "what": "one periodic stack of amorphous Ba₀.₉Hf₀.₁O₁.₁ and InAlAs₂(001), with two interfaces", "formula": "Al24Ba53Hf6In24As40O77", "method": "A stack is periodic, with two abrupt interfaces on InAlAs₂(001), and has no native oxide, interlayer, hydrogen or fixed charge. Both of the channel's faces end in Al and In. The insulator has just enough extra anions to take the electrons of the faces' cut bonds. The channel is an unstrained, ordered cell of eight atoms, and not a random alloy. The insulator was melted and quenched between the faces by the learned potential PET-MAD, with every mass set to 25 u, under restraints that keep the channel whole, its back bonds free of anions, the anions apart and the film unpolarised. Then r²SCAN relaxed it for up to about eight steps at one k-point, with the channel's inner planes held, and lined up the two sides by the potentials at their atoms. The insulator's edges are medians over 6 cells of the glass alone, which PET-MAD quenched and r²SCAN relaxed. They are from PBE0 with 1/ε∞ of exact exchange, in one snapshot of PET-MAD's zero-point and 300 K vibrations. The channel's edges are HSE06's at r²SCAN's lattice, with the valence edge raised as spin–orbit coupling raises r²SCAN's. The code is our DFT code, but for the channel's lattice and spin–orbit shift and the glass's ε∞, which are VASP's.", "check_against_measurements": {"summary": "This method failed its check, against internal photoemission from one group on 12 channels and photoemission from seven groups on silicon. Between channels, a change in the insulator's conduction edge over the channel's valence edge was 0.68 eV off (root mean square), where 0.5 was allowed and predicting no change gives 0.70. A change of insulator was 0.69 eV off for electrons, against 0.64, and 0.87 for holes, against 0.92. Without silica, both were about twice as far off as predicting no change. Against internal photoemission, the conduction edges of insulators other than silica lay 0.5 eV too low on silicon, on average, and 0.5 eV too high on germanium. Barriers for holes were 0.7 eV too high on average, and Al₂O₃'s and HfO₂'s on silicon 0.9 to 2.3 eV too high. Nine of the alloy channels weren't compared, SiGe among them. The channel's gap, which the barrier for electrons subtracts, is unchecked, as are the density, the permittivity and the bonds.", "properties": {}}, "caveats": ["The potential feels no long-range field, and it sets where the ions near the interface end up, and so the interface's dipole. Melting eight pairs again in r²SCAN moved their mean barriers by up to 0.7 eV, and the standard errors leave that out.", "A stack has a gap if r²SCAN gives it over 0.3 eV at its one k-point. The others are averaged in, and the mean is unsound if they are the majority.", "By our own rule, a cell is partly crystallised if its cations' strongest Bragg peak is over half a perfect crystal's. Glassy ones have 0.15 to 0.4 of it, and some lie between.", "The hybrid's gaps of these glasses can miss those of real films by about 2 eV either way. Silica's is 9.9 eV against a measured 8.9 (Afanas'ev and Stesmans, 2000)."], "this_stack": {"electron_barrier_ev": 0.773, "hole_barrier_ev": 1.969, "r2scan_gap_at_one_k_point_ev": 1.782}, "mean_of_all_stacks": {"electron_barrier_ev": 1.014, "hole_barrier_ev": 1.727, "percent_with_a_gap": 100.0}, "partly_crystallised": false, "strongest_bragg_peak_of_the_cations": 0.241, "mean_atom_of_the_channel_faces": {"bonds_to_insulator_anions": 2.062, "bonds_to_insulator_cations": 0.0, "bonds_along_the_face": 0.0, "share_with_under_four_bonds": 0.0}, "largest_force_left_ev_angstrom": 0.044, "quench_ps": 13.8, "structure_from_learned_potential": {"lattice_angstrom": [[11.771, 0.0, 0.0], [0.0, 11.771, 0.0], [0.0, 0.0, 40.183]], "sites_fractional": [["Al", 0.0266, 0.011, 0.3623], ["In", 0.234, 0.2361, 0.3652], ["Al", 0.008, 0.525, 0.3686], ["In", 0.2371, 0.7429, 0.3621], ["Al", 0.5115, 0.0178, 0.3684], ["In", 0.7277, 0.2345, 0.3668], ["Al", 0.5287, 0.5097, 0.3739], ["In", 0.7342, 0.7415, 0.37], ["As", 0.1048, 0.3772, 0.3321], ["As", 0.3913, 0.1331, 0.3299], ["As", 0.1153, 0.8728, 0.3249], ["As", 0.394, 0.6187, 0.3338], ["As", 0.6119, 0.3777, 0.3315], ["As", 0.8828, 0.1256, 0.3315], ["As", 0.6051, 0.8711, 0.3323], ["As", 0.8795, 0.6327, 0.3313], ["Al", 0.9972, 0.2491, 0.2937], ["In", 0.2561, 0.0053, 0.2929], ["Al", 0.9961, 0.7471, 0.2919], ["In", 0.2494, 0.4983, 0.295], ["Al", 0.5015, 0.2537, 0.2927], ["In", 0.7468, 0.9962, 0.2947], ["Al", 0.4978, 0.7467, 0.2938], ["In", 0.75, 0.5003, 0.2939], ["As", 0.1142, 0.125, 0.2563], ["As", 0.3858, 0.375, 0.2563], ["As", 0.1142, 0.625, 0.2563], ["As", 0.3858, 0.875, 0.2563], ["As", 0.6142, 0.125, 0.2563], ["As", 0.8858, 0.375, 0.2563], ["As", 0.6142, 0.625, 0.2563], ["As", 0.8858, 0.875, 0.2563], ["Al", 0.0, 0.0, 0.2197], ["In", 0.25, 0.25, 0.2197], ["Al", 0.0, 0.5, 0.2197], ["In", 0.25, 0.75, 0.2197], ["Al", 0.5, 0.0, 0.2197], ["In", 0.75, 0.25, 0.2197], ["Al", 0.5, 0.5, 0.2197], ["In", 0.75, 0.75, 0.2197], ["As", 0.1142, 0.375, 0.1831], ["As", 0.3858, 0.125, 0.1831], ["As", 0.1142, 0.875, 0.1831], ["As", 0.3858, 0.625, 0.1831], ["As", 0.6142, 0.375, 0.1831], ["As", 0.8858, 0.125, 0.1831], ["As", 0.6142, 0.875, 0.1831], ["As", 0.8858, 0.625, 0.1831], ["Al", 0.0, 0.25, 0.1465], ["In", 0.25, 0.0, 0.1465], ["Al", 0.0, 0.75, 0.1465], ["In", 0.25, 0.5, 0.1465], ["Al", 0.5, 0.25, 0.1465], ["In", 0.75, 0.0, 0.1465], ["Al", 0.5, 0.75, 0.1465], ["In", 0.75, 0.5, 0.1465], ["As", 0.1142, 0.125, 0.1099], ["As", 0.3858, 0.375, 0.1099], ["As", 0.1142, 0.625, 0.1099], ["As", 0.3858, 0.875, 0.1099], ["As", 0.6142, 0.125, 0.1099], ["As", 0.8858, 0.375, 0.1099], ["As", 0.6142, 0.625, 0.1099], ["As", 0.8858, 0.875, 0.1099], ["Al", 0.9996, 0.9959, 0.0724], ["In", 0.2521, 0.2483, 0.0729], ["Al", 0.001, 0.5011, 0.0746], ["In", 0.2516, 0.7469, 0.0711], ["Al", 0.4945, 0.0013, 0.0729], ["In", 0.7471, 0.2529, 0.0735], ["Al", 0.5001, 0.5023, 0.0708], ["In", 0.7524, 0.7477, 0.0724], ["As", 0.1111, 0.375, 0.0394], ["As", 0.3794, 0.1223, 0.0343], ["As", 0.1111, 0.872, 0.0336], ["As", 0.3794, 0.6176, 0.0318], ["As", 0.6275, 0.3843, 0.0338], ["As", 0.8758, 0.1177, 0.0376], ["As", 0.6053, 0.869, 0.0365], ["As", 0.8996, 0.6255, 0.0348], ["Al", 0.9964, 0.2483, 0.0044], ["In", 0.2391, 0.997, 0.995], ["Al", 0.0351, 0.7216, 0.994], ["In", 0.2258, 0.4939, 0.9966], ["Al", 0.5118, 0.2451, 0.0021], ["In", 0.708, 0.0281, 0.0035], ["Al", 0.4686, 0.7745, 0.997], ["In", 0.8078, 0.4697, 0.998], ["Ba", 0.0475, 0.6956, 0.6663], ["O", 0.9072, 0.3333, 0.9802], ["O", 0.8098, 0.7951, 0.6248], ["Ba", 0.3053, 0.7328, 0.9356], ["Hf", 0.7165, 0.1997, 0.6113], ["O", 0.1119, 0.0865, 0.8456], ["O", 0.9737, 0.8688, 0.7067], ["Ba", 0.0039, 0.7469, 0.4191], ["O", 0.3293, 0.8031, 0.8749], ["Ba", 0.8027, 0.9283, 0.6728], ["O", 0.4833, 0.7559, 0.6248], ["Ba", 0.7168, 0.2915, 0.941], ["Ba", 0.5149, 0.2477, 0.5469], ["O", 0.2504, 0.7204, 0.6902], ["O", 0.2993, 0.4311, 0.6155], ["O", 0.019, 0.7895, 0.4845], ["Ba", 0.0763, 0.0672, 0.595], ["O", 0.2708, 0.2598, 0.4156], ["O", 0.3789, 0.8813, 0.9826], ["Ba", 0.5011, 0.2573, 0.8567], ["O", 0.675, 0.7528, 0.5407], ["Ba", 0.6053, 0.337, 0.6878], ["Ba", 0.7594, 0.4755, 0.4295], ["Hf", 0.029, 0.9468, 0.505], ["O", 0.2131, 0.9988, 0.9426], ["O", 0.5098, 0.5466, 0.5399], ["Ba", 0.9698, 0.7767, 0.578], ["O", 0.3408, 0.2564, 0.8995], ["Ba", 0.6395, 0.8743, 0.5941], ["Ba", 0.4912, 0.5222, 0.6079], ["O", 0.0929, 0.7972, 0.8047], ["O", 0.8871, 0.0059, 0.481], ["Ba", 0.2483, 0.7775, 0.7535], ["O", 0.6786, 0.3215, 0.5202], ["O", 0.7091, 0.1359, 0.6559], ["O", 0.7384, 0.2679, 0.4169], ["Ba", 0.8528, 0.1828, 0.5281], ["Ba", 0.171, 0.305, 0.8334], ["Ba", 0.9192, 0.1685, 0.8596], ["Ba", 0.1567, 0.9513, 0.6832], ["Ba", 0.9704, 0.4209, 0.752], ["O", 0.12, 0.6176, 0.3749], ["O", 0.0911, 0.6095, 0.5482], ["O", 0.2777, 0.1279, 0.5772], ["Ba", 0.1334, 0.8924, 0.8688], ["Ba", 0.1001, 0.4355, 0.5817], ["O", 0.1569, 0.8851, 0.5395], ["Ba", 0.976, 0.9921, 0.9556], ["Ba", 0.0694, 0.0342, 0.783], ["O", 0.2188, 0.9941, 0.7433], ["Ba", 0.8422, 0.7853, 0.753], ["O", 0.9915, 0.5259, 0.6314], ["O", 0.9585, 0.504, 0.4086], ["O", 0.0216, 0.6485, 0.8644], ["O", 0.8152, 0.4224, 0.6991], ["Hf", 0.5235, 0.7068, 0.5268], ["Ba", 0.2199, 0.9951, 0.4225], ["Ba", 0.9662, 0.339, 0.6612], ["Ba", 0.2905, 0.7781, 0.5996], ["O", 0.1334, 0.6306, 0.976], ["O", 0.0783, 0.2482, 0.7769], ["O", 0.404, 0.2451, 0.4897], ["O", 0.7487, 0.9597, 0.9563], ["Ba", 0.1454, 0.2205, 0.9268], ["O", 0.4358, 0.983, 0.404], ["Ba", 0.4556, 0.4596, 0.4808], ["O", 0.602, 0.1478, 0.9818], ["Ba", 0.2175, 0.2165, 0.7209], ["O", 0.7813, 0.5225, 0.9486], ["O", 0.3901, 0.3336, 0.7077], ["Hf", 0.3898, 0.3856, 0.9275], ["Ba", 0.3462, 0.5909, 0.8469], ["O", 0.472, 0.4487, 0.4096], ["Ba", 0.2819, 0.4939, 0.6771], ["O", 0.5213, 0.7088, 0.9619], ["O", 0.647, 0.0985, 0.578], ["Ba", 0.4394, 0.0583, 0.9383], ["Ba", 0.2176, 0.7074, 0.5083], ["Ba", 0.0157, 0.513, 0.491], ["O", 0.551, 0.3752, 0.9055], ["O", 0.1527, 0.0438, 0.4849], ["O", 0.3809, 0.3742, 0.8206], ["O", 0.625, 0.6112, 0.3874], ["O", 0.7115, 0.757, 0.7038], ["O", 0.7698, 0.7988, 0.4178], ["Ba", 0.6131, 0.6292, 0.788], ["Ba", 0.0097, 0.5128, 0.919], ["O", 0.1063, 0.8572, 0.6233], ["Ba", 0.5944, 0.5927, 0.9078], ["O", 0.5501, 0.5336, 0.669], ["O", 0.0118, 0.3364, 0.5216], ["O", 0.8704, 0.9513, 0.8761], ["O", 0.116, 0.4137, 0.7084], ["Ba", 0.3305, 0.4517, 0.7648], ["O", 0.5559, 0.6432, 0.8467], ["O", 0.9492, 0.9835, 0.5482], ["O", 0.9894, 0.9461, 0.399], ["O", 0.2304, 0.4113, 0.9504], ["O", 0.6986, 0.8133, 0.8019], ["O", 0.8069, 0.5706, 0.4864], ["O", 0.1387, 0.0954, 0.3727], ["O", 0.4062, 0.8072, 0.545], ["O", 0.1609, 0.1581, 0.6578], ["O", 0.6862, 0.8172, 0.8999], ["Ba", 0.3199, 0.0118, 0.5283], ["O", 0.9066, 0.6114, 0.7904], ["O", 0.6094, 0.3314, 0.611], ["O", 0.0278, 0.3354, 0.8847], ["O", 0.4151, 0.6453, 0.7664], ["O", 0.3787, 0.5436, 0.9084], ["O", 0.8763, 0.2327, 0.5994], ["O", 0.6248, 0.0977, 0.382], ["O", 0.0845, 0.1533, 0.9848], ["Ba", 0.7433, 0.7434, 0.9656], ["Ba", 0.8145, 0.7614, 0.852], ["Ba", 0.3392, 0.2224, 0.6288], ["Ba", 0.7808, 0.7825, 0.4831], ["Ba", 0.481, 0.7718, 0.4189], ["Ba", 0.4942, 0.7257, 0.6882], ["O", 0.4468, 0.3104, 0.9689], ["O", 0.5897, 0.0493, 0.8891], ["Ba", 0.4884, 0.2174, 0.4262], ["Ba", 0.7472, 0.4953, 0.5407], ["Hf", 0.0457, 0.641, 0.816], ["Ba", 0.7607, 0.5993, 0.6618], ["Ba", 0.5248, 0.8579, 0.8523], ["Hf", 0.7364, 0.9858, 0.9063], ["O", 0.9578, 0.7842, 0.9629], ["O", 0.8234, 0.1367, 0.9139], ["O", 0.2439, 0.496, 0.4733], ["Ba", 0.2504, 0.4864, 0.4116], ["O", 0.5105, 0.7042, 0.4785], ["Ba", 0.1919, 0.2635, 0.4807], ["O", 0.2595, 0.7746, 0.413], ["O", 0.1587, 0.5299, 0.8016], ["Ba", 0.8133, 0.0381, 0.4234]]}, "structure_after_r2scan": {"lattice_angstrom": [[11.771, 0.0, 0.0], [0.0, 11.771, 0.0], [0.0, 0.0, 40.183]], "sites_fractional": [["Al", 0.0288, 0.0112, 0.3624], ["In", 0.2366, 0.2348, 0.3652], ["Al", 0.0106, 0.524, 0.368], ["In", 0.2391, 0.7407, 0.362], ["Al", 0.5155, 0.0159, 0.3679], ["In", 0.7306, 0.2349, 0.3667], ["Al", 0.5328, 0.5095, 0.3726], ["In", 0.7384, 0.7414, 0.3691], ["As", 0.1068, 0.3754, 0.3321], ["As", 0.3928, 0.1319, 0.33], ["As", 0.118, 0.8727, 0.3251], ["As", 0.3959, 0.6187, 0.3331], ["As", 0.614, 0.3763, 0.3308], ["As", 0.8855, 0.1266, 0.3314], ["As", 0.608, 0.8702, 0.3316], ["As", 0.8833, 0.6329, 0.3307], ["Al", 0.9985, 0.2495, 0.2936], ["In", 0.2569, 0.0059, 0.2929], ["Al", 0.9981, 0.7486, 0.2919], ["In", 0.2496, 0.4983, 0.2952], ["Al", 0.5019, 0.2531, 0.2927], ["In", 0.7484, 0.9979, 0.2948], ["Al", 0.4988, 0.7472, 0.2936], ["In", 0.7512, 0.5015, 0.2939], ["As", 0.1142, 0.125, 0.2563], ["As", 0.3858, 0.375, 0.2563], ["As", 0.1142, 0.625, 0.2563], ["As", 0.3858, 0.875, 0.2563], ["As", 0.6142, 0.125, 0.2563], ["As", 0.8858, 0.375, 0.2563], ["As", 0.6142, 0.625, 0.2563], ["As", 0.8858, 0.875, 0.2563], ["Al", 0.0, 0.0, 0.2197], ["In", 0.25, 0.25, 0.2197], ["Al", 0.0, 0.5, 0.2197], ["In", 0.25, 0.75, 0.2197], ["Al", 0.5, 0.0, 0.2197], ["In", 0.75, 0.25, 0.2197], ["Al", 0.5, 0.5, 0.2197], ["In", 0.75, 0.75, 0.2197], ["As", 0.1142, 0.375, 0.1831], ["As", 0.3858, 0.125, 0.1831], ["As", 0.1142, 0.875, 0.1831], ["As", 0.3858, 0.625, 0.1831], ["As", 0.6142, 0.375, 0.1831], ["As", 0.8858, 0.125, 0.1831], ["As", 0.6142, 0.875, 0.1831], ["As", 0.8858, 0.625, 0.1831], ["Al", 0.0, 0.25, 0.1465], ["In", 0.25, 0.0, 0.1465], ["Al", 0.0, 0.75, 0.1465], ["In", 0.25, 0.5, 0.1465], ["Al", 0.5, 0.25, 0.1465], ["In", 0.75, 0.0, 0.1465], ["Al", 0.5, 0.75, 0.1465], ["In", 0.75, 0.5, 0.1465], ["As", 0.1142, 0.125, 0.1099], ["As", 0.3858, 0.375, 0.1099], ["As", 0.1142, 0.625, 0.1099], ["As", 0.3858, 0.875, 0.1099], ["As", 0.6142, 0.125, 0.1099], ["As", 0.8858, 0.375, 0.1099], ["As", 0.6142, 0.625, 0.1099], ["As", 0.8858, 0.875, 0.1099], ["Al", 0.999, 0.9966, 0.0723], ["In", 0.2524, 0.2484, 0.0732], ["Al", 0.0008, 0.5018, 0.0744], ["In", 0.2517, 0.7468, 0.0711], ["Al", 0.4946, 0.0017, 0.0729], ["In", 0.7452, 0.2549, 0.0734], ["Al", 0.5004, 0.503, 0.0707], ["In", 0.7521, 0.7483, 0.0725], ["As", 0.1135, 0.377, 0.0397], ["As", 0.381, 0.1238, 0.0347], ["As", 0.1121, 0.8735, 0.0339], ["As", 0.3805, 0.619, 0.0318], ["As", 0.6271, 0.3871, 0.0332], ["As", 0.8755, 0.1194, 0.0379], ["As", 0.606, 0.8708, 0.0367], ["As", 0.9001, 0.6279, 0.0351], ["Al", 0.9991, 0.2494, 0.0054], ["In", 0.2395, 0.002, 0.9955], ["Al", 0.0357, 0.7239, 0.9942], ["In", 0.2266, 0.4955, 0.9963], ["Al", 0.511, 0.2471, 0.002], ["In", 0.7079, 0.0303, 0.0033], ["Al", 0.4692, 0.7782, 0.9973], ["In", 0.8097, 0.4715, 0.9978], ["Ba", 0.0669, 0.6962, 0.6672], ["O", 0.91, 0.3345, 0.9809], ["O", 0.8147, 0.7979, 0.6228], ["Ba", 0.3079, 0.7319, 0.9358], ["Hf", 0.7411, 0.2166, 0.6104], ["O", 0.1104, 0.0898, 0.8456], ["O", 0.9813, 0.8718, 0.7064], ["Ba", 0.0061, 0.7448, 0.4188], ["O", 0.3374, 0.8079, 0.8751], ["Ba", 0.8162, 0.9347, 0.6702], ["O", 0.4946, 0.7675, 0.6194], ["Ba", 0.7259, 0.2862, 0.9407], ["Ba", 0.5302, 0.251, 0.5477], ["O", 0.2712, 0.7248, 0.6928], ["O", 0.308, 0.4126, 0.6149], ["O", 0.0262, 0.7877, 0.4839], ["Ba", 0.0763, 0.0673, 0.5961], ["O", 0.2778, 0.2621, 0.4151], ["O", 0.3787, 0.8839, 0.9827], ["Ba", 0.5019, 0.2565, 0.8573], ["O", 0.6814, 0.7499, 0.5391], ["Ba", 0.6197, 0.3477, 0.6871], ["Ba", 0.7587, 0.4761, 0.4291], ["Hf", 0.0356, 0.9432, 0.5051], ["O", 0.2163, 0.0059, 0.943], ["O", 0.5128, 0.5466, 0.5387], ["Ba", 0.9794, 0.77, 0.5783], ["O", 0.3376, 0.2613, 0.8985], ["Ba", 0.6562, 0.8828, 0.5901], ["Ba", 0.4905, 0.5299, 0.6059], ["O", 0.1056, 0.8016, 0.8044], ["O", 0.8903, 0.0014, 0.4814], ["Ba", 0.2655, 0.7846, 0.7558], ["O", 0.6815, 0.325, 0.5169], ["O", 0.7236, 0.1551, 0.655], ["O", 0.7382, 0.2664, 0.4169], ["Ba", 0.8576, 0.176, 0.5263], ["Ba", 0.1745, 0.3107, 0.8345], ["Ba", 0.9194, 0.1694, 0.8592], ["Ba", 0.1639, 0.9546, 0.6848], ["Ba", 0.9809, 0.4292, 0.7531], ["O", 0.1232, 0.6155, 0.3751], ["O", 0.0801, 0.5985, 0.5459], ["O", 0.3013, 0.0718, 0.5853], ["Ba", 0.1401, 0.8932, 0.8689], ["Ba", 0.0954, 0.4295, 0.5815], ["O", 0.1626, 0.8828, 0.5385], ["Ba", 0.9774, 0.996, 0.9576], ["Ba", 0.0758, 0.0374, 0.7836], ["O", 0.2293, 0.0013, 0.7443], ["Ba", 0.8429, 0.7903, 0.7516], ["O", 0.9961, 0.5341, 0.6321], ["O", 0.9576, 0.5044, 0.4077], ["O", 0.0274, 0.6625, 0.8647], ["O", 0.8262, 0.4314, 0.7003], ["Hf", 0.5303, 0.7054, 0.5244], ["Ba", 0.2268, 0.99, 0.4219], ["Ba", 0.9802, 0.3463, 0.6634], ["Ba", 0.3066, 0.8456, 0.5963], ["O", 0.1343, 0.6328, 0.9764], ["O", 0.0861, 0.2521, 0.7758], ["O", 0.4065, 0.2321, 0.492], ["O", 0.7507, 0.9629, 0.9568], ["Ba", 0.1421, 0.2244, 0.9271], ["O", 0.443, 0.9801, 0.4041], ["Ba", 0.4642, 0.4529, 0.4809], ["O", 0.6029, 0.1511, 0.9819], ["Ba", 0.2276, 0.2229, 0.7229], ["O", 0.7853, 0.5213, 0.9482], ["O", 0.4043, 0.3397, 0.7078], ["Hf", 0.39, 0.3862, 0.9274], ["Ba", 0.3573, 0.5975, 0.8455], ["O", 0.4786, 0.4502, 0.4091], ["Ba", 0.3, 0.4942, 0.6764], ["O", 0.5219, 0.7116, 0.9624], ["O", 0.6775, 0.1138, 0.5766], ["Ba", 0.4402, 0.057, 0.9387], ["Ba", 0.2198, 0.7002, 0.5091], ["Ba", 0.019, 0.5034, 0.4902], ["O", 0.5526, 0.3705, 0.9069], ["O", 0.1564, 0.0413, 0.4841], ["O", 0.3842, 0.3759, 0.8203], ["O", 0.6296, 0.6111, 0.3858], ["O", 0.7192, 0.7705, 0.7006], ["O", 0.7716, 0.7987, 0.4169], ["Ba", 0.6201, 0.6296, 0.7895], ["Ba", 0.0098, 0.5189, 0.9201], ["O", 0.1085, 0.8598, 0.6244], ["Ba", 0.5985, 0.5905, 0.9096], ["O", 0.5541, 0.5432, 0.6665], ["O", 0.0248, 0.324, 0.5215], ["O", 0.8579, 0.9574, 0.8703], ["O", 0.1309, 0.4239, 0.7096], ["Ba", 0.3339, 0.4583, 0.7656], ["O", 0.5746, 0.6471, 0.8486], ["O", 0.9557, 0.9818, 0.5486], ["O", 0.9894, 0.9445, 0.3986], ["O", 0.2287, 0.4165, 0.9496], ["O", 0.6994, 0.8157, 0.8004], ["O", 0.815, 0.5677, 0.4857], ["O", 0.1395, 0.0961, 0.374], ["O", 0.4105, 0.8107, 0.5377], ["O", 0.1647, 0.1606, 0.6606], ["O", 0.6919, 0.8201, 0.9017], ["Ba", 0.3274, 0.0166, 0.5246], ["O", 0.9112, 0.6213, 0.7916], ["O", 0.6407, 0.3519, 0.6065], ["O", 0.0261, 0.3416, 0.8844], ["O", 0.4143, 0.6491, 0.7791], ["O", 0.3846, 0.5448, 0.9089], ["O", 0.9041, 0.2425, 0.6008], ["O", 0.6274, 0.0984, 0.3811], ["O", 0.0903, 0.1553, 0.9864], ["Ba", 0.7442, 0.7474, 0.9655], ["Ba", 0.8132, 0.7596, 0.8516], ["Ba", 0.3437, 0.2116, 0.6314], ["Ba", 0.7887, 0.7791, 0.482], ["Ba", 0.4881, 0.7664, 0.4177], ["Ba", 0.5032, 0.7428, 0.6815], ["O", 0.4388, 0.3083, 0.9694], ["O", 0.5975, 0.0561, 0.8897], ["Ba", 0.4959, 0.2167, 0.4254], ["Ba", 0.7506, 0.4971, 0.5403], ["Hf", 0.0519, 0.6485, 0.8164], ["Ba", 0.7719, 0.607, 0.6596], ["Ba", 0.5327, 0.8611, 0.8519], ["Hf", 0.7414, 0.9867, 0.9058], ["O", 0.959, 0.7857, 0.9629], ["O", 0.8441, 0.1289, 0.916], ["O", 0.2519, 0.4916, 0.4736], ["Ba", 0.2582, 0.4875, 0.4114], ["O", 0.5299, 0.6926, 0.4764], ["Ba", 0.1962, 0.2621, 0.479], ["O", 0.2651, 0.772, 0.4126], ["O", 0.1589, 0.5313, 0.8025], ["Ba", 0.814, 0.0342, 0.4231]]}, "definitions": "The barrier for holes is the channel's valence edge less the insulator's, and that for electrons is the insulator's conduction edge less the channel's. By our own rule, the glass's valence edge passes over one filled level for every 20 anions, which in oxides usually puts it 0.2 to 0.7 eV under the highest, and with nitrogen can put it further. Its conduction edge passes over up to as many empty levels that are spread over fewer than ten atoms.", "run_times": ["r²SCAN and HSE06 on the channel's crystal in our DFT code (8 atoms): 322 s on 16 vCPUs (Intel Xeon).", "melt, quench and vibrations of the glass with PET-MAD, 6 runs (90 atoms): 1,474 to 1,768 s each on 4 vCPUs (AMD EPYC).", "r²SCAN relaxation of the glass in our DFT code, 6 runs (90 atoms): 145 to 684 s each on 16 vCPUs (AMD EPYC).", "levels of the glass in our DFT code, once with HSE06 and twice with dielectric-dependent PBE0, 6 runs (90 atoms): 370 to 619 s each on 16 vCPUs (AMD EPYC, Intel Xeon).", "melt and quench of the insulator on the channel with PET-MAD, 10 runs (224 atoms): 438 to 1,034 s each on 16 vCPUs (AMD EPYC, Intel Xeon).", "r²SCAN relaxation of the stack in our DFT code, 10 runs (224 atoms): 404 to 676 s each on 16 vCPUs (AMD EPYC, Intel Xeon)."]}